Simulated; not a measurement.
{"property": "adsorption energy", "adsorbate": "GaMe3", "adsorbate_name": "trimethylgallium", "adsorbate_formula": "C3H9Ga", "surface": "bare rutile GeO₂(110)", "series": ["Adsorption of the compounds MMe3 on bare rutile GeO₂(110), changing the central atom M", "Adsorption of GaMe3 on the bare (110) faces of rutile oxides, changing the metal"], "definition": "The energy of the slab with one adsorbate, less those of the relaxed clean slab and the free adsorbate, so that a negative one means binding. It has no zero-point, thermal or spin–orbit term.", "method": "Plane-wave PAW DFT, with a dipole correction and Gaussian smearing of 0.01 eV, extrapolated to none. r²SCAN+rVV10 relaxed the slabs at a cutoff of 570 eV with the Γ point. rev-vdW-DF2, RPBE-D3, HSE06-D3 and ωB97M-V are self-consistent single points on those structures, at 510 eV (570 for ωB97M-V). D3 is the dftd3 library's, with zero damping for RPBE and Becke–Johnson damping for HSE06. The free adsorbate is in a box, at Γ, relaxed from a conformer that the learned potential OrbMol chose. The DFT code's cutoffs are the middle of a smooth edge, and its single points have its search for lower electronic states. The slab's runs have no spin, and that with the adsorbate was tested for a magnetic state.", "slab": "The slab was cut from the bulk crystal, with 4 trilayers, of which the lowest 2 are held. Its back is bare and relaxed. Its cell has 96 O and 48 Ge, and one adsorbate on one side, which is 0.93 per nm².", "search": "The learned potential PET-MAD with D3 and another learned potential proposed poses from 240 starts and 48 further moves. DFT took a few steps in 13 trials, and went on to relax 8. The search was for the whole molecule, and didn't look for its reactions, whose products may lie much lower. Starts were put in contact, so a barrier may lie between the gas and a structure here.", "known_errors": "Against 25 measured energies of small molecules on bare MgO, TiO₂ and ZnO, r²SCAN+rVV10 passed our check. It missed them by 0.12 eV on average (20% of their mean), always binding too strongly, and changes between like cases by 0.08 eV (23%). The other methods' errors in the energies were 9% in rev-vdW-DF2, 17% in RPBE-D3, 24% in HSE06-D3 and 19% in ωB97M-V. None of those adsorbates had Ga, so this case counts as unchecked. In 76 adsorptions of molecules on silicon and, less often, its oxide and nitride, mostly weak ones, the mean differences from our values corrected to CCSD(T) were 8% (0.05 eV) for r²SCAN+rVV10, 10% for rev-vdW-DF2, 12% for ωB97M-V, 15% for RPBE-D3 and 17% for HSE06-D3. In 70 random cases, two searches that were at least as thorough as this one differed by over 0.05 eV in five (by up to 1.2 eV, or about 50%), and in a sixth only one of them found a minimum with the molecule whole. So a lower structure is missed in a few per cent or more. In 25 cases, 1.3 to 2 times the area moved the energy by 0.02 eV on average (1%), and 0.19 at most. In 27 cases on nine crystalline faces, a slab half as thick again moved it by 0.01 eV on average (1%) and 0.08 at most, but on rutile TiO₂(110) the thickness moved it by up to 0.3 eV (12%).", "notes": ["Binding on this face changes with the number of layers. On the bare slab, split water is bound about 0.1 eV (7%) more weakly than with five or six."], "adsorption_energy_eV": {"r²SCAN+rVV10": -0.99, "rev-vdW-DF2": -0.78, "RPBE-D3": -0.67, "HSE06-D3": -0.96, "ωB97M-V": -0.91}, "agreement": "The 5 functionals agree on the sign. They span 0.32 eV, or 32% of r²SCAN+rVV10's value.", "lower_product_from_another_start": {"about": "So in r²SCAN+rVV10 the whole adsorbate is at best metastable. The barrier to this wasn't calculated and may be high, and other products may lie lower.", "binding": "It is split into C2H6Ga (bonded to the surface's O) and CH3 (bonded to the surface's Ge). Within the adsorbate 1 Ga–C bond opened. Within the slab 1 Ge–O bond opened.", "energy_from_the_same_zero_eV": {"r²SCAN+rVV10": -2.76, "rev-vdW-DF2": -2.54, "RPBE-D3": -2.4, "HSE06-D3": -2.74, "ωB97M-V": -2.84}}, "log10_of_the_desorption_rate_per_s": {"about": "Only an estimate, which takes the binding energy for the barrier. Its prefactor of 1e16 per second is assumed, and could be off by two or three powers of ten. Each 0.1 eV of error in the energy is about another, and r²SCAN+rVV10 mostly binds too strongly, so the true rate is probably higher, and may lie outside the range. A reaction may come first.", "150 °C": {"r²SCAN+rVV10": 4, "range_over_the_functionals": [4, 8]}, "300 °C": {"r²SCAN+rVV10": 7, "range_over_the_functionals": [7, 10]}}, "in_r²SCAN+rVV10": {"geometry": {"about": "A bond here is a distance within 0.4 Å of the sum of two covalent radii, or 0.3 Å with H.", "binding": "Its Ga is bonded to 1 O of the surface.", "bonds_to_the_surface": {"adsorbate Ga (which had bonds to 3 C) to surface O (which had bonds to 2 Ge)": {"ang": [2.18], "bond_index_ICOBI": [0.33]}}, "height_of_its_lowest_C_over_the_outermost_O_ang": 1.46, "its_most_changed_bonds_free_and_adsorbed_ang": {"Ga–C": [[1.96, 2.028], [1.96, 1.963], [1.96, 1.96]], "C–H": [[1.094, 1.112], [1.092, 1.088], [1.093, 1.089], [1.09, 1.088]]}, "angles_free_and_adsorbed_deg": {"at its bonded Ga": [[119.9, 120.0, 120.1], [113.7, 117.2, 120.3]]}, "largest_move_in_the_slab_but_for_H_ang": {"Ge": 0.09}, "shortest_distance_to_its_periodic_images_ang": 5.96}, "parts_of_the_energy_eV": {"straining_the_slab": 0.23, "straining_the_adsorbate": 0.35, "between_its_periodic_images_without_the_slab": 0.0, "joining_the_two_in_those_shapes": -1.57}, "rVV10's_term_within_the_whole_eV": -0.41, "bader_charges_e": {"net_on_the_adsorbate's_atoms": 0.13, "at_its_closest_bonds_before_and_after": {"adsorbate Ga (which had bonds to 3 C)": [1.31, 1.39], "surface O (which had bonds to 2 Ge)": [-1.23, -1.28]}}, "dipole_of_the_free_adsorbate_debye": 0.0, "shift_of_the_vacuum_level_on_adsorption_eV": -0.09, "other_relaxed_structures": [{"binding": "Its Ga is near enough to the surface's O for a long or partial bond.", "closest_bonds": ["adsorbate Ga (which had bonds to 3 C) to surface O (which had bonds to 2 Ge), 2.28 Å"], "energy_from_the_same_zero_eV": -0.98}], "structure": {"about": "In Å, from the slab's nearest atom, with z along the outward normal.", "cell_ang": [[10.619, 0.0, 0.0], [3.333, 10.083, 0.0], [0.0, 0.0, 33.0]], "adsorbate": ["Ga 1.32 -1.90 3.42", "C 0.66 -3.60 4.17", "H 0.74 -3.54 5.26", "H 1.28 -4.43 3.84", "H -0.37 -3.82 3.90", "C -0.07 -0.55 2.83", "H 0.48 -0.10 1.97", "H -0.29 0.29 3.49", "H -1.00 -1.02 2.53", "C 2.96 -1.09 4.12", "H 2.81 -0.94 5.19", "H 3.83 -1.74 4.00", "H 3.21 -0.13 3.67"], "nearest_atoms_of_the_slab": ["Ge 0.00 0.00 0.00", "O 1.81 -2.49 1.38", "O 1.88 -0.10 0.15", "O -0.50 -4.19 1.36", "O -0.49 -1.81 0.13", "O 0.52 1.79 0.20", "O 4.16 -0.84 1.35", "O -1.86 0.08 0.18", "Ge -2.32 -1.69 -0.11", "Ge 2.34 1.68 -0.10", "O -1.80 2.51 1.37", "Ge 3.01 -1.66 0.27", "Ge 0.65 -3.37 0.27", "O 1.81 -4.93 0.22", "O -4.14 0.84 1.37", "O -2.81 -3.46 0.20", "O 0.00 0.01 -1.85"]}}, "orbital_levels_from_the_vacuum_eV": {"about": "A thin slab's edges differ from a thick crystal's, and may be those of either face. An empty level within 1.2 eV of the vacuum is left out.", "r²SCAN+rVV10": {"clean_slab_over_the_whole_zone": {"highest_filled": -8.26, "lowest_empty": -5.97}, "free_adsorbate": {"highest_filled": -6.41}, "with_the_adsorbate_on_the_mesh": {"highest_filled": -6.48, "lowest_empty": -5.85, "shares_of_those_on_the_adsorbate": [0.98, 0.02]}}, "HSE06": {"clean_slab_over_the_whole_zone": {"highest_filled": -9.12, "lowest_empty": -5.63}, "free_adsorbate": {"highest_filled": -7.02}, "with_the_adsorbate_on_the_mesh": {"highest_filled": -7.01, "lowest_empty": -5.64, "shares_of_those_on_the_adsorbate": [0.98, 0.01]}}}, "runs_below": "They are those on the slab with its adsorbate, and any that ran out of memory. The references' had like inputs, and are left out with their warnings. The first steps were stopped after six on purpose, which the DFT code can call a failure.", "run_times": ["relaxations with a learned potential, and not DFT (157 atoms): 26 s on one shared H100.", "search for poses with the learned potential PET-MAD-S 1.6.0 and D3 (157 atoms): 1,203 s on 16 vCPUs (Intel Xeon).", "r²SCAN+rVV10 first steps from several poses in the DFT code, 4 runs (157 atoms): 401 to 744 s each on 8 vCPUs (Intel Xeon).", "r²SCAN+rVV10 relaxation, 8 runs (157 atoms): 35 to 879 s each on 8 vCPUs (AMD EPYC, Intel Xeon).", "r²SCAN+rVV10 single point, 3 runs (157 atoms): 121 to 753 s each on 8 vCPUs (AMD EPYC, Intel Xeon).", "rev-vdW-DF2 and RPBE single points, 2 runs (157 atoms): 139 to 159 s each on 8 vCPUs (Intel Xeon).", "HSE06 single point, 2 runs (157 atoms): 1,156 to 1,163 s each on 8 vCPUs (Intel Xeon).", "run in the DFT code that needed more memory, 2 runs: 634 to 691 s each on 8 vCPUs (AMD EPYC).", "ωB97M-V single point, 2 runs (157 atoms): 1,901 to 1,941 s each on 16 vCPUs (Intel Xeon)."]}